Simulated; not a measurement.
{"formula": "TmNi2Al3", "space_group": "P6/mmm", "property": "plasma frequency and Fermi velocity", "method": {"name": "r²SCAN", "program": "Our DFT code and BoltzTraP2 26.3.1", "known_error": "In our tests on 28 metals, its plasma frequencies missed the measured ones by 13% in the median and were mostly too high, most of all in the magnets Fe and FeSn, at 1.7 and 2.6 times the measured."}, "notes": ["BoltzTraP2 interpolated the bands from 1104 irreducible k-points. The sums over the Fermi surface are at 300 K, without spin–orbit coupling. The plasma frequency is Drude's, unscreened. All electrons are taken to have one mean free path λ, which isn't calculated. Correlations that make electrons heavier are left out.", "The remaining notes are on the crystal's structure and ground state.", "Tm is calculated as trivalent, with its 4f electrons held in the core, so their moment and levels are left out. Its PAW file is pslibrary's, regenerated with an added f projector that was set by agreement with VASP."], "values": {"plasma_frequency_eV": 4.07, "rms_fermi_velocity_1e5_m_per_s": 5.17, "resistivity_times_mean_free_path_1e-16_ohm_m2": 17.1, "lowest_plasma_frequency_eV": 3.64, "highest_plasma_frequency_eV": 4.82, "resistivity_times_mean_free_path_along_best_axis_1e-16_ohm_m2": 13.7, "resistivity_times_mean_free_path_along_worst_axis_1e-16_ohm_m2": 19.5}, "structure": {"cell": {"a": 8.892, "c": 4.037}, "sites": [["Tm", "1a", 0, 0, 0], ["Tm", "2d", "1/3", "2/3", 0.5], ["Ni", "6l", 0.1807, 0.3614, 0], ["Al", "3f", 0.5, 0, 0], ["Al", "6k", 0.2981, 0, 0.5]], "relaxed_in": "r²SCAN", "starting_structure": "a calculated one from the Materials Project"}, "ground_state": {"method": "r²SCAN", "program": "our DFT code", "energy_above_hull_meV_per_atom": 0, "magnetic_order_without_4f_moments": "none"}, "notes_on_the_results": {"notes": ["The plasma frequency is 3.64 eV in the ab plane and 4.82 along c, with a root mean square of 4.07. On their own k-mesh, these sums have 0.37 states per eV and atom at the Fermi level.", "The resistivity times λ is 19.5 × 10⁻¹⁶ Ω m² in the ab plane and 13.7 along c, with a harmonic mean of 17.1."]}, "run_times": {"this_property": ["Our DFT code, r²SCAN single point with band energies, 10 runs (18 atoms, 250 k-points): from 11 s (bands at 42 k-points) to 35 s (bands at 552 k-points) on 16 vCPUs (AMD EPYC), summing to 4.0 min.", "BoltzTraP2, band interpolation and Boltzmann transport, 5 runs (18 atoms, 10 bands): from 5 s (42 irreducible k-points) to 16 s (1,104 irreducible k-points) on 4 vCPUs (AMD EPYC), summing to 44 s.", "Together these used 67 vCPU-minutes."]}}